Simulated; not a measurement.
{"material": "amorphous Ge₃₄As₂₈Te₃₈", "nominal_atomic_percent": {"As": 28.0, "Ge": 34.0, "Te": 38.0}, "how_its_cells_were_made": "A learned potential (a NEP) cooled 6 melts of about 100 atoms (starting temperature 1200 K) at 0.7 K/ps, under 0.3 GPa, and another, PET-MAD, annealed them. VASP, in r²SCAN+rVV10 without spin, then relaxed each glass's atoms and volume at 0 K. The melts were cooled under a load, which was chosen to bring six trial glasses near their measured densities. So fast a quench leaves more disorder than a real glass has, and the composition may really crystallise or unmix.", "cell": "Number 6 of 6. One cell's values scatter about the glass's.", "atoms_in_the_cell": {"As": 28, "Ge": 34, "Te": 38}, "structure": {"method": "A learned potential's quench, last relaxed in r²SCAN+rVV10 by our DFT code.", "cubic_cell_side_angstrom": 14.247, "positions_angstrom": {"As": [[11.81, 2.19, 10.77], [12.3, 6.71, 8.32], [0.1, 2.89, 13.47], [0.42, 7.36, 5.01], [3.51, 11.06, 9.53], [12.92, 12.15, 1.23], [7.31, 13.2, 3.08], [6.41, 4.56, 0.99], [1.42, 3.96, 6.91], [3.31, 4.76, 13.21], [14.09, 6.19, 0.35], [5.45, 8.28, 13.43], [8.81, 13.5, 10.92], [13.24, 9.3, 12.16], [0.74, 13.34, 0.5], [1.5, 4.35, 0.61], [5.75, 1.88, 9.81], [10.83, 13.84, 8.06], [6.25, 6.68, 4.3], [0.82, 10.74, 11.25], [2.82, 7.06, 4.54], [12.46, 4.32, 14.16], [4.51, 11.6, 7.32], [8.45, 2.32, 13.02], [14.12, 11.24, 9.0], [5.43, 13.63, 4.74], [8.17, 5.74, 13.98], [10.02, 12.25, 6.34]], "Ge": [[6.23, 2.84, 12.04], [6.5, 13.79, 10.17], [12.98, 0.48, 7.21], [5.09, 11.96, 11.17], [0.35, 6.23, 7.19], [13.61, 0.23, 4.64], [14.22, 10.35, 2.29], [7.3, 2.59, 4.24], [7.4, 6.23, 6.44], [9.38, 1.67, 10.79], [4.85, 8.88, 9.65], [0.25, 7.14, 12.34], [4.17, 10.05, 0.45], [10.98, 7.12, 4.24], [0.57, 13.6, 8.57], [1.59, 13.2, 4.68], [5.47, 1.76, 5.78], [11.89, 13.24, 3.24], [11.97, 8.27, 10.34], [7.58, 8.11, 0.45], [9.35, 9.52, 7.33], [11.53, 3.04, 3.04], [10.15, 5.17, 8.69], [6.99, 8.52, 2.84], [9.54, 13.62, 4.28], [3.09, 8.88, 6.32], [7.43, 4.85, 3.19], [3.37, 4.95, 5.67], [13.86, 1.24, 0.95], [3.89, 6.29, 9.86], [0.18, 12.93, 12.31], [11.91, 12.18, 9.57], [10.48, 10.63, 2.12], [11.86, 4.55, 11.77]], "Te": [[12.34, 11.53, 5.39], [2.77, 7.67, 12.07], [5.71, 9.06, 7.04], [3.47, 13.8, 2.93], [11.82, 8.6, 6.61], [9.84, 1.86, 5.01], [4.4, 6.21, 0.98], [9.73, 5.07, 6.04], [1.9, 7.84, 8.57], [4.14, 12.43, 13.54], [10.19, 10.21, 9.92], [12.25, 8.6, 2.09], [1.62, 9.22, 0.55], [6.74, 9.91, 11.37], [6.43, 5.4, 11.63], [10.39, 6.77, 11.85], [5.33, 4.89, 7.49], [13.13, 5.38, 4.21], [2.66, 13.97, 7.02], [11.81, 13.06, 12.04], [1.25, 10.57, 4.65], [4.17, 2.26, 13.59], [2.65, 3.62, 9.14], [6.75, 12.96, 7.72], [8.15, 13.97, 13.44], [9.1, 10.13, 14.13], [11.23, 1.11, 1.13], [8.05, 2.61, 8.78], [8.84, 9.8, 4.11], [9.81, 5.3, 2.13], [4.97, 10.19, 2.92], [0.31, 2.31, 3.3], [1.35, 0.49, 10.79], [7.14, 1.28, 1.96], [14.1, 5.22, 10.63], [8.35, 7.27, 8.71], [4.09, 3.18, 3.89], [12.39, 2.89, 8.25]]}}, "density": {"method": "The volume that VASP's r²SCAN+rVV10 gave after the learned potential's quench.", "known_error": "It was about 4% under the measured density in 32 chalcogenide glasses and films.", "g_per_cm3": 5.41}, "thermal_conductivity": {"method": "Calculated by the harmonic theory of Allen and Feldman, in r²SCAN+rVV10 without spin, by our plane-wave PAW DFT code. That relaxed the cell's atoms again at its volume, to 0.003 eV/Å, and found its force constants by perturbation theory, at 300 eV and Γ. They were interpolated to 4×4×4 wavevectors. The long-ranged forces of the Born charges are left out in this cell, where the filled and empty levels at that k-point, which may be a defect's, lie within 0.5 eV, and the levels there are smeared by 0.05 eV. A mode's diffusivity sums its couplings to the others by the heat flux, and we gave that sum's delta function a Gaussian's standard deviation of 0.38 meV, which is four spacings of the lower half of the modes. The modes have Bose–Einstein statistics, and the structure is frozen at every temperature. Anharmonicity, the long free paths of sound waves, any electrons' heat and a film's interfaces are left out.", "known_error": "It usually reads low, and it failed its check on changes. For about 35 chalcogenide glasses and films at room temperature, it gave a median of about 0.75 of the measured value, and 0.6 to 1.15 for eight in ten. Most bulk selenides read about 0.7, as did Ge₂Sb₂Te₅, the best-measured film, while one laboratory's films and two Te-rich glasses mostly read high. It followed the changes among bulk Ge–Ga–Se glasses, but among like tellurides it did worse than assuming none. Other temperatures are unchecked, and many such glasses soften or crystallise below 600 K.", "at_300_k_w_per_m_k": 0.167, "along_x_y_and_z_at_300_k_w_per_m_k": [0.182, 0.168, 0.149], "by_temperature_w_per_m_k": {"100 K": 0.152, "150 K": 0.161, "200 K": 0.164, "250 K": 0.166, "300 K": 0.167, "400 K": 0.167, "500 K": 0.168, "600 K": 0.168}}, "run_times": ["r²SCAN+rVV10 relaxation, perturbation theory and Allen–Feldman sums in our DFT code (100 atoms): 934 s on 16 vCPUs (AMD EPYC)."]}